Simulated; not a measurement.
{"formula": "FePd3", "space_group": "Pm-3m", "property": "surface energy and work function", "of": {"face": "(1 1 1)", "termination": "FePd3, with FePd3 at 2.23 Å beneath it as cut"}, "method": {"name": "r²SCAN on a slab", "program": "dft", "known_error": "In our r²SCAN tests on four faces of Fe and Ni, work functions were 0.25 to 1.0 eV too low, and Fe's mean surface energy matched measurement; other magnets' are untested."}, "notes": ["The slab was started in the crystal's magnetic order, and no other was tried at the face.", "The surface stress is rough: in our test on one face of a metal, it went from 0.8 to 1.9 N/m with the mesh and the thickness.", "The moments are sizes, for each element's outermost atoms, however deep those lie. Each is within a sphere whose radius is about 0.4 of its atom's shortest bond, so a change in that bond at the face changes the value by that alone.", "The cut breaks 23.2 Fe–Pd (2.73 Å) and 23.2 Pd–Pd (2.73 Å) bonds per nm², for the two new faces together.", "The slab is bare and stoichiometric. A learned potential (PET-OMat) chose its cut and starting positions, from which r²SCAN relaxed it. A reconstruction may have been missed, and no other thickness was tried.", "The remaining notes are on the crystal's structure and ground state.", "r²SCAN puts the magnetic metals Cr, Fe and Co too low in energy beside many of their compounds, so one that has been made can seem unstable, most of all where that element is among its competing phases.", "r²SCAN can give a metal moments that are too large, or that the real one lacks, and can choose the wrong order."], "values": {"surface_energy_J_per_m2": 1.62, "work_function_eV": 4.92, "tensile_surface_stress_averaged_over_directions_N_per_m": 2.0, "outer_atoms_move_out_from_slab_middle_A": {"Fe": -0.16, "Pd": 0.01}, "moment_within_spheres_of_topmost_atoms_μB": {"Fe": 3.55, "Pd": 0.31}, "their_moment_within_spheres_in_the_crystal_μB": {"Fe": 3.57, "Pd": 0.35}}, "structure": {"cell": {"a": 3.861}, "sites": [["Fe", "1a", 0, 0, 0], ["Pd", "3c", 0, 0.5, 0.5]], "relaxed_in": "r²SCAN", "starting_structure": "a calculated one from the Materials Project", "slab": {"atoms": 20, "thickness_A": 11.1, "surface_cell": {"a": 5.46, "b": 5.46, "gamma": 60.0}}}, "ground_state": {"method": "r²SCAN", "program": "dft", "energy_above_hull_meV_per_atom": 2, "magnetic_order": "ferromagnetic"}, "run_times": {"this_property": ["The learned potential PET-OMat, first guess at the structure, which DFT may not use (4 atoms): 10 s on 4 vCPUs (AMD EPYC).", "The learned potential PET-OMat, screening and relaxations of candidate slabs, 3 runs (at most 96 atoms): from 19 s (1 face) to 69 s (8 faces) on 16 vCPUs, summing to 1.9 min.", "r²SCAN relaxation in a fixed cell, 4 runs (spin-polarised, cell with vacuum): from 54 s (20 atoms, 49 k-points, 4 steps) to 7.2 min (32 atoms, 35 k-points, 5 steps) on 16 vCPUs (AMD EPYC), summing to 14 min.", "r²SCAN single point, 5 runs (spin-polarised): from 36 s (20 atoms, 100 k-points, cell with vacuum) to 9.5 min (32 atoms, 70 k-points, cell with vacuum) on 16 vCPUs, summing to 14 min.", "r²SCAN single point, 3 runs (4 atoms, spin-polarised): from 53 s (3,000 k-points) to 2.9 min (3,360 k-points) on 4 vCPUs (AMD EPYC), summing to 4.8 min.", "Together these used 8.3 vCPU-hours.", "These runs were for 4 cuts of its faces together."]}}